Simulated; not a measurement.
{"formula": "Nb2MoMn", "space_group": "Pmma", "property": "relaxed structure and formation energy", "method": {"name": "r²SCAN", "program": "dft", "known_error": "On magnetic metals in our tests, it missed measured formation enthalpies by 0.08 eV per atom and volumes by 2% on average. Its competing phases and elements may have used any of our builds. Put on one zero, their energies agreed within 0.13 meV per atom in nine of ten, but about one magnetic run in fifty ended in another state."}, "notes": ["A learned potential took the relaxation's first steps, and DFT finished it. No distortion of lower symmetry was looked for, except any that an order of spins or orbitals brings, so the crystal may be unstable against one.", "The hull is built from a list of measured and predicted phases of these elements, in the same method. Most of those were relaxed by a learned potential and then loosely by DFT, which in a few left the potential's cell as it was.", "In our tests the cohesive energies of 22 transition metals missed by 0.4 eV per atom on average, and a compound carries its elements' errors in proportion.", "The states at the Fermi level are averaged over about 0.1 eV.", "A label such as Nb1 counts that element's sites, in the structure's order.", "The formation energy is relative to bcc Nb, bcc Mo and antiferromagnetic δ-Mn (lower in r²SCAN than its usual form).", "Our list of phases has no other structure of this formula, so none was compared.", "r²SCAN can give a metal moments that are too large, or that the real one lacks, and can choose the wrong order."], "structure": {"cell": {"a": 4.44, "b": 3.215, "c": 8.994}, "sites": [["Nb", "2e", 0.25, 0, 0.1233], ["Nb", "2e", 0.25, 0, 0.6249], ["Mo", "2f", 0.25, 0.5, 0.3688], ["Mn", "2f", 0.25, 0.5, 0.8829]], "relaxed_in": "r²SCAN", "before_relaxation": {"source": "a calculated one from the Alexandria database", "space_group": "Pmma", "cell": {"a": 4.481, "b": 3.157, "c": 8.924}, "sites": [["Nb", "2e", 0.25, 0, 0.1159], ["Nb", "2e", 0.25, 0, 0.6328], ["Mo", "2f", 0.25, 0.5, 0.3698], ["Mn", "2f", 0.25, 0.5, 0.8808]]}}, "values": {"formation_energy_eV_per_atom": -0.02, "energy_above_hull_meV_per_atom": 67, "cohesive_energy_eV_per_atom": 5.45, "band_gap_eV": 0.0, "states_at_fermi_level_per_eV_per_atom": 0.58, "unenhanced_sommerfeld_coefficient_mJ_per_K2_per_mol_of_atoms": 1.37, "density_g_per_cm3": 8.71, "volume_Å3_per_atom": 16.05, "magnetic_order": "antiferromagnetic", "kind_of_order_is_decided_in_this_method": true, "net_moment_μB_per_formula_unit": 0.0, "dimensions_of_bonding": 3, "is_polar": false, "nearest_neighbours_Å": {"Nb–Mn": 2.69, "Nb–Mo": 2.73}, "neighbours": {"Nb1": "6 Mn (2 at 2.69 and 4 at 2.74 Å), 2 Mo at 2.73 Å and 6 Nb (2 at 3.14, 2 at 3.17 and 2 at 3.22 Å)", "Nb2": "6 Mo (4 at 2.74 and 2 at 2.81 Å), 2 Mn at 2.82 Å and 6 Nb (2 at 3.16, 2 at 3.17 and 2 at 3.22 Å)", "Mo": "8 Nb (2 at 2.73, 4 at 2.74 and 2 at 2.81 Å), 2 Mn at 3.17 Å and 4 Mo (2 at 3.22 and 2 at 3.24 Å)", "Mn": "8 Nb (2 at 2.69, 4 at 2.74 and 2 at 2.82 Å), 4 Mn (2 at 3.06 and 2 at 3.22 Å) and 2 Mo at 3.17 Å"}, "lowest_mixture_of_other_formulas": [{"formula": "Nb3Mo2", "space_group": "I4/mmm", "share_of_atoms": 0.625, "formation_energy_eV_per_atom": -0.117, "structure_is_from": "Alexandria"}, {"formula": "NbMn2", "space_group": "Ama2", "share_of_atoms": 0.375, "formation_energy_eV_per_atom": -0.037}], "energy_above_that_mixture_meV_per_atom": 67}, "run_times": {"relaxation_and_ground_state": ["The learned potential PET-OMat, first guess at the structure, which DFT may not use (8 atoms): 8 s on 4 vCPUs (AMD EPYC).", "r²SCAN single point, 11 runs (8 atoms): from 12 s (378 k-points, light settings) to 37 s (378 k-points, spin-polarised, light settings) on 4 vCPUs (AMD EPYC), summing to 4.5 min.", "r²SCAN single point, 10 runs (spin-polarised): from 11 s (16 atoms, 168 k-points, light settings) to 20 s (16 atoms, 352 k-points) on 16 vCPUs (AMD EPYC), summing to 2.5 min.", "r²SCAN relaxation, 8 runs: from 8 s (8 atoms, 288 k-points, 6 steps) to 29 s (8 atoms, 704 k-points, spin-polarised, 5 steps) on 16 vCPUs (AMD EPYC), summing to 3.0 min.", "r²SCAN single point, 7 runs (8 atoms, spin-polarised, light settings): from 45 s (336 k-points) to 4.6 min (378 k-points) on 4 vCPUs (AMD EPYC), summing to 9.9 min.", "r²SCAN single point, 9 runs (16 atoms, spin-polarised, light settings): from 42 s (196 k-points) to 5.4 min (216 k-points) on 16 vCPUs (AMD EPYC), summing to 15 min.", "r²SCAN single point with band energies (16 atoms, 352 k-points, bands at 192 k-points, spin-polarised): 39 s on 16 vCPUs (AMD EPYC).", "Together these used 6.7 vCPU-hours."]}}